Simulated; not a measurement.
{"material": "amorphous AlBN₂ on InGaAs₂", "family": "amorphous insulators on silicon, germanium and other cubic channels", "design": {"channel": "InGaAs2", "host": "B", "guest": "Al", "share": 0.5, "nitrogen": 1}, "what": "one periodic stack of amorphous AlBN₂ and InGaAs₂(001), with two interfaces", "formula": "Al53Ga24In24As40B53N114", "method": "A stack is periodic, with two abrupt interfaces on InGaAs₂(001), and has no native oxide, interlayer, hydrogen or fixed charge. Both of the channel's faces end in Ga and In. The insulator has just enough extra anions to take the electrons of the faces' cut bonds. The channel is an unstrained, ordered cell of eight atoms, and not a random alloy. The insulator was melted and quenched between the faces by the learned potential PET-MAD, with every mass set to 25 u, under restraints that keep the channel whole, its back bonds free of anions, the anions apart and the film unpolarised. Then r²SCAN relaxed it for up to about eight steps at one k-point, with the channel's inner planes held, and lined up the two sides by the potentials at their atoms. The insulator's edges are medians over 6 cells of the glass alone, which PET-MAD quenched and r²SCAN relaxed. They are from PBE0 with 1/ε∞ of exact exchange, in one snapshot of PET-MAD's zero-point and 300 K vibrations. The channel's edges are HSE06's at r²SCAN's lattice, with the valence edge raised as spin–orbit coupling raises r²SCAN's. The code is our DFT code, but for the channel's lattice and spin–orbit shift and the glass's ε∞, which are VASP's.", "check_against_measurements": {"summary": "This method failed its check, against internal photoemission from one group on 12 channels and photoemission from seven groups on silicon. Between channels, a change in the insulator's conduction edge over the channel's valence edge was 0.68 eV off (root mean square), where 0.5 was allowed and predicting no change gives 0.70. A change of insulator was 0.69 eV off for electrons, against 0.64, and 0.87 for holes, against 0.92. Without silica, both were about twice as far off as predicting no change. Against internal photoemission, the conduction edges of insulators other than silica lay 0.5 eV too low on silicon, on average, and 0.5 eV too high on germanium. Barriers for holes were 0.7 eV too high on average, and Al₂O₃'s and HfO₂'s on silicon 0.9 to 2.3 eV too high. Nine of the alloy channels weren't compared, SiGe among them. The channel's gap, which the barrier for electrons subtracts, is unchecked, as are the density, the permittivity and the bonds.", "properties": {}}, "caveats": ["The potential feels no long-range field, and it sets where the ions near the interface end up, and so the interface's dipole. Melting eight pairs again in r²SCAN moved their mean barriers by up to 0.7 eV, and the standard errors leave that out.", "A stack has a gap if r²SCAN gives it over 0.3 eV at its one k-point. The others are averaged in, and the mean is unsound if they are the majority.", "By our own rule, a cell is partly crystallised if its cations' strongest Bragg peak is over half a perfect crystal's. Glassy ones have 0.15 to 0.4 of it, and some lie between.", "The hybrid's gaps of these glasses can miss those of real films by about 2 eV either way. Silica's is 9.9 eV against a measured 8.9 (Afanas'ev and Stesmans, 2000)."], "this_stack": {"electron_barrier_ev": null, "hole_barrier_ev": null, "r2scan_gap_at_one_k_point_ev": 0.043}, "mean_of_all_stacks": {"electron_barrier_ev": null, "hole_barrier_ev": null, "percent_with_a_gap": 40.0}, "partly_crystallised": false, "strongest_bragg_peak_of_the_cations": 0.144, "mean_atom_of_the_channel_faces": {"bonds_to_insulator_anions": 1.812, "bonds_to_insulator_cations": 0.312, "bonds_along_the_face": 0.125, "share_with_under_four_bonds": 0.062}, "largest_force_left_ev_angstrom": 0.062, "quench_ps": 13.8, "structure_from_learned_potential": {"lattice_angstrom": [[11.782, 0.0, 0.0], [0.0, 11.782, 0.0], [0.0, 0.0, 34.796]], "sites_fractional": [["Ga", 0.0072, 0.0418, 0.4179], ["In", 0.3013, 0.3107, 0.4218], ["Ga", 0.9766, 0.4873, 0.4178], ["In", 0.2784, 0.8101, 0.4171], ["Ga", 0.5105, 0.984, 0.4214], ["In", 0.7462, 0.2972, 0.4327], ["Ga", 0.4607, 0.4861, 0.4126], ["In", 0.6757, 0.6876, 0.429], ["As", 0.111, 0.3659, 0.3823], ["As", 0.3837, 0.1252, 0.3838], ["As", 0.1032, 0.8877, 0.3812], ["As", 0.3676, 0.6406, 0.3742], ["As", 0.6068, 0.3732, 0.3783], ["As", 0.8665, 0.1479, 0.3836], ["As", 0.6207, 0.8596, 0.3796], ["As", 0.8662, 0.631, 0.3832], ["Ga", 0.9977, 0.2495, 0.3385], ["In", 0.2529, 0.0074, 0.3385], ["Ga", 0.989, 0.7452, 0.3394], ["In", 0.2399, 0.4943, 0.3379], ["Ga", 0.4967, 0.2427, 0.3386], ["In", 0.751, 0.9998, 0.3401], ["Ga", 0.4997, 0.751, 0.3359], ["In", 0.7474, 0.4986, 0.3386], ["As", 0.1151, 0.125, 0.2963], ["As", 0.385, 0.375, 0.2963], ["As", 0.1151, 0.625, 0.2963], ["As", 0.385, 0.875, 0.2963], ["As", 0.6151, 0.125, 0.2963], ["As", 0.885, 0.375, 0.2963], ["As", 0.6151, 0.625, 0.2963], ["As", 0.885, 0.875, 0.2963], ["Ga", 0.0, 0.0, 0.2539], ["In", 0.25, 0.25, 0.2539], ["Ga", 0.0, 0.5, 0.2539], ["In", 0.25, 0.75, 0.2539], ["Ga", 0.5, 0.0, 0.2539], ["In", 0.75, 0.25, 0.2539], ["Ga", 0.5, 0.5, 0.2539], ["In", 0.75, 0.75, 0.2539], ["As", 0.1151, 0.375, 0.2116], ["As", 0.385, 0.125, 0.2116], ["As", 0.1151, 0.875, 0.2116], ["As", 0.385, 0.625, 0.2116], ["As", 0.6151, 0.375, 0.2116], ["As", 0.885, 0.125, 0.2116], ["As", 0.6151, 0.875, 0.2116], ["As", 0.885, 0.625, 0.2116], ["Ga", 0.0, 0.25, 0.1693], ["In", 0.25, 0.0, 0.1693], ["Ga", 0.0, 0.75, 0.1693], ["In", 0.25, 0.5, 0.1693], ["Ga", 0.5, 0.25, 0.1693], ["In", 0.75, 0.0, 0.1693], ["Ga", 0.5, 0.75, 0.1693], ["In", 0.75, 0.5, 0.1693], ["As", 0.1151, 0.125, 0.127], ["As", 0.385, 0.375, 0.127], ["As", 0.1151, 0.625, 0.127], ["As", 0.385, 0.875, 0.127], ["As", 0.6151, 0.125, 0.127], ["As", 0.885, 0.375, 0.127], ["As", 0.6151, 0.625, 0.127], ["As", 0.885, 0.875, 0.127], ["Ga", 0.0078, 0.995, 0.084], ["In", 0.2483, 0.2576, 0.0812], ["Ga", 0.0042, 0.5011, 0.0804], ["In", 0.2578, 0.7385, 0.0835], ["Ga", 0.5101, 0.9914, 0.0867], ["In", 0.7653, 0.2366, 0.0841], ["Ga", 0.5054, 0.496, 0.0832], ["In", 0.7569, 0.7388, 0.081], ["As", 0.1305, 0.3855, 0.0301], ["As", 0.4149, 0.1357, 0.0459], ["As", 0.1196, 0.8602, 0.0392], ["As", 0.3945, 0.6203, 0.0375], ["As", 0.6275, 0.3626, 0.0427], ["As", 0.9129, 0.1242, 0.04], ["As", 0.6141, 0.869, 0.0411], ["As", 0.903, 0.6274, 0.0354], ["Ga", 0.0195, 0.2585, 0.9854], ["In", 0.2991, 0.9735, 0.0216], ["Ga", 0.9715, 0.7819, 0.9747], ["In", 0.2615, 0.5293, 0.9838], ["Ga", 0.567, 0.2038, 0.9994], ["In", 0.7711, 0.986, 0.0063], ["Ga", 0.4914, 0.7618, 0.9926], ["In", 0.7918, 0.4578, 0.0048], ["N", 0.9607, 0.6868, 0.6553], ["N", 0.2794, 0.9583, 0.6396], ["N", 0.0832, 0.0636, 0.8833], ["B", 0.6441, 0.5896, 0.9522], ["Al", 0.15, 0.8688, 0.6253], ["N", 0.0, 0.756, 0.8132], ["B", 0.0656, 0.1754, 0.9047], ["B", 0.2939, 0.4288, 0.8981], ["B", 0.9862, 0.3647, 0.7286], ["N", 0.3601, 0.1445, 0.7373], ["N", 0.7263, 0.485, 0.502], ["N", 0.118, 0.9207, 0.5381], ["N", 0.9115, 0.4972, 0.8895], ["Al", 0.7478, 0.5075, 0.7233], ["N", 0.681, 0.1207, 0.9731], ["N", 0.5911, 0.4647, 0.5499], ["B", 0.1952, 0.4304, 0.7122], ["Al", 0.8198, 0.719, 0.506], ["N", 0.7116, 0.3774, 0.6923], ["N", 0.3508, 0.4476, 0.5146], ["N", 0.3345, 0.2126, 0.659], ["N", 0.5791, 0.3436, 0.874], ["N", 0.1431, 0.898, 0.7607], ["B", 0.3271, 0.9758, 0.6023], ["Al", 0.5418, 0.486, 0.8622], ["Al", 0.2192, 0.535, 0.8326], ["N", 0.781, 0.2812, 0.5545], ["N", 0.3394, 0.985, 0.7824], ["Al", 0.8008, 0.8906, 0.9214], ["N", 0.3735, 0.7208, 0.6742], ["B", 0.4073, 0.6926, 0.7097], ["N", 0.9364, 0.5555, 0.7987], ["B", 0.6042, 0.3234, 0.7051], ["N", 0.7766, 0.6027, 0.6315], ["Al", 0.1717, 0.9207, 0.7087], ["B", 0.8315, 0.4925, 0.4822], ["N", 0.0906, 0.4198, 0.7407], ["Al", 0.8153, 0.2883, 0.7221], ["Al", 0.0598, 0.21, 0.6698], ["Al", 0.7622, 0.159, 0.5824], ["N", 0.1879, 0.6599, 0.7975], ["N", 0.6432, 0.1428, 0.8826], ["N", 0.0513, 0.9775, 0.6038], ["Al", 0.6258, 0.0322, 0.9257], ["B", 0.9414, 0.5866, 0.9115], ["N", 0.4344, 0.2401, 0.4926], ["B", 0.0852, 0.011, 0.5659], ["B", 0.0334, 0.7244, 0.6882], ["Al", 0.6038, 0.7644, 0.5214], ["N", 0.0149, 0.1855, 0.6221], ["N", 0.1037, 0.4206, 0.8345], ["B", 0.118, 0.7146, 0.8292], ["N", 0.1324, 0.0826, 0.6972], ["N", 0.2658, 0.1159, 0.8521], ["N", 0.0455, 0.0574, 0.4679], ["N", 0.6422, 0.2558, 0.4789], ["N", 0.6229, 0.6199, 0.8699], ["N", 0.647, 0.4301, 0.619], ["B", 0.0271, 0.5916, 0.4919], ["Al", 0.256, 0.5861, 0.5195], ["N", 0.5219, 0.3613, 0.6766], ["N", 0.3078, 0.054, 0.4979], ["B", 0.7179, 0.6481, 0.8518], ["B", 0.1592, 0.054, 0.8507], ["B", 0.9276, 0.2374, 0.8522], ["B", 0.5601, 0.4143, 0.5875], ["Al", 0.851, 0.0678, 0.7981], ["N", 0.1183, 0.1274, 0.5506], ["B", 0.3874, 0.3965, 0.8107], ["Al", 0.0798, 0.2673, 0.5816], ["Al", 0.9546, 0.5407, 0.5554], ["Al", 0.6103, 0.1385, 0.7678], ["Al", 0.2925, 0.6704, 0.8948], ["B", 0.2277, 0.9422, 0.79], ["N", 0.7896, 0.647, 0.7014], ["N", 0.4287, 0.6703, 0.7465], ["N", 0.021, 0.6816, 0.7265], ["B", 0.2633, 0.2961, 0.6781], ["B", 0.3471, 0.3321, 0.4991], ["N", 0.697, 0.7726, 0.4788], ["N", 0.4982, 0.4585, 0.8107], ["Al", 0.5691, 0.7518, 0.9052], ["N", 0.8223, 0.0659, 0.9166], ["N", 0.6509, 0.883, 0.9092], ["N", 0.3094, 0.8817, 0.5762], ["Al", 0.1618, 0.3648, 0.7866], ["N", 0.9865, 0.0529, 0.7739], ["N", 0.7746, 0.2763, 0.9025], ["B", 0.2109, 0.63, 0.5994], ["B", 0.6592, 0.269, 0.8897], ["B", 0.3095, 0.2465, 0.8653], ["B", 0.708, 0.5343, 0.5427], ["N", 0.2215, 0.35, 0.5954], ["B", 0.2721, 0.2274, 0.7441], ["B", 0.179, 0.614, 0.4547], ["Al", 0.8665, 0.8363, 0.8326], ["Al", 0.0484, 0.7647, 0.5475], ["N", 0.2761, 0.6579, 0.4666], ["Al", 0.5058, 0.9604, 0.7955], ["N", 0.3756, 0.2864, 0.8294], ["Al", 0.7858, 0.7138, 0.5928], ["B", 0.3357, 0.1697, 0.4913], ["B", 0.7732, 0.1437, 0.885], ["N", 0.0269, 0.2624, 0.8761], ["N", 0.4781, 0.0484, 0.9432], ["N", 0.519, 0.8919, 0.6313], ["N", 0.9395, 0.6895, 0.5813], ["N", 0.8013, 0.4885, 0.5717], ["N", 0.1871, 0.2138, 0.7733], ["N", 0.1271, 0.7242, 0.6016], ["B", 0.4517, 0.1622, 0.9316], ["B", 0.7488, 0.7263, 0.7252], ["N", 0.1522, 0.7146, 0.8677], ["Al", 0.9881, 0.5451, 0.7499], ["N", 0.2906, 0.0026, 0.9174], ["B", 0.3516, 0.0223, 0.7419], ["N", 0.9721, 0.6759, 0.9312], ["Al", 0.2965, 0.586, 0.7608], ["N", 0.0993, 0.6131, 0.5249], ["Al", 0.0677, 0.1452, 0.7428], ["Al", 0.0849, 0.75, 0.7675], ["N", 0.3372, 0.9554, 0.7081], ["N", 0.5744, 0.2346, 0.7293], ["N", 0.7209, 0.5076, 0.9485], ["Al", 0.448, 0.963, 0.4929], ["N", 0.3019, 0.6189, 0.5704], ["N", 0.8846, 0.3239, 0.8254], ["N", 0.3776, 0.0809, 0.5855], ["N", 0.8073, 0.6908, 0.8334], ["B", 0.8194, 0.2758, 0.7988], ["N", 0.3372, 0.4224, 0.9378], ["N", 0.6398, 0.5492, 0.7607], ["N", 0.8436, 0.8658, 0.9704], ["Al", 0.2337, 0.6405, 0.6735], ["N", 0.7343, 0.8576, 0.6119], ["N", 0.1456, 0.9757, 0.8193], ["N", 0.6189, 0.9847, 0.7589], ["Al", 0.5653, 0.7077, 0.7703], ["N", 0.0734, 0.574, 0.4526], ["B", 0.6268, 0.8651, 0.6263], ["B", 0.4606, 0.7805, 0.844], ["N", 0.4231, 0.7565, 0.879], ["Al", 0.5069, 0.5243, 0.5079], ["N", 0.8526, 0.0542, 0.6065], ["Al", 0.2611, 0.0036, 0.5451], ["N", 0.7118, 0.6717, 0.5478], ["B", 0.8444, 0.6434, 0.6622], ["N", 0.1002, 0.8672, 0.9435], ["N", 0.1672, 0.3652, 0.6673], ["N", 0.8806, 0.3262, 0.9679], ["B", 0.8573, 0.3721, 0.5651], ["B", 0.5708, 0.4944, 0.7842], ["N", 0.2422, 0.5447, 0.7133], ["Al", 0.5178, 0.9885, 0.5797], ["B", 0.3223, 0.083, 0.8886], ["B", 0.5444, 0.186, 0.4783], ["N", 0.4537, 0.3564, 0.591], ["N", 0.0798, 0.1611, 0.9447], ["B", 0.7049, 0.9051, 0.7695], ["Al", 0.3955, 0.8736, 0.665], ["Al", 0.5169, 0.2075, 0.8535], ["Al", 0.2782, 0.0749, 0.6755], ["Al", 0.3932, 0.7653, 0.5559], ["N", 0.2307, 0.3269, 0.884], ["N", 0.5339, 0.0675, 0.4661], ["Al", 0.2306, 0.8008, 0.9617], ["B", 0.9143, 0.6602, 0.8144], ["B", 0.7464, 0.5038, 0.6101], ["N", 0.6919, 0.7876, 0.7507], ["N", 0.51, 0.1154, 0.8096], ["Al", 0.3499, 0.1432, 0.8034], ["N", 0.5105, 0.8058, 0.8102], ["N", 0.319, 0.5246, 0.874], ["N", 0.5211, 0.5768, 0.452], ["B", 0.7543, 0.9811, 0.6011], ["N", 0.9083, 0.5762, 0.5006], ["N", 0.4652, 0.6759, 0.5182], ["N", 0.4765, 0.2571, 0.9565], ["B", 0.4095, 0.3455, 0.949], ["N", 0.9157, 0.8706, 0.8813], ["N", 0.2526, 0.6619, 0.9452], ["Al", 0.8254, 0.4104, 0.9241], ["N", 0.5661, 0.6745, 0.9524], ["Al", 0.3381, 0.4449, 0.5725], ["N", 0.2031, 0.5463, 0.6301], ["Al", 0.9331, 0.0227, 0.8825], ["N", 0.9788, 0.3832, 0.565], ["Al", 0.1399, 0.0139, 0.9322], ["N", 0.6597, 0.0461, 0.5842], ["N", 0.2851, 0.3255, 0.7183], ["B", 0.1205, 0.3389, 0.8656], ["N", 0.4017, 0.1761, 0.8928], ["B", 0.384, 0.973, 0.9437], ["Al", 0.6799, 0.3445, 0.5199], ["N", 0.1301, 0.7991, 0.6772], ["N", 0.7727, 0.207, 0.772], ["N", 0.4217, 0.8563, 0.4508], ["N", 0.8644, 0.1283, 0.8492], ["N", 0.9417, 0.8108, 0.5085], ["N", 0.8835, 0.4302, 0.7343], ["Al", 0.4323, 0.7021, 0.4672], ["Al", 0.8012, 0.1946, 0.9503], ["N", 0.2951, 0.4537, 0.7914], ["Al", 0.1465, 0.1383, 0.4977], ["N", 0.9711, 0.2487, 0.7139], ["B", 0.1949, 0.4238, 0.6298], ["Al", 0.0446, 0.7833, 0.9006], ["Al", 0.9506, 0.4614, 0.8389], ["N", 0.7924, 0.9261, 0.7976], ["N", 0.5075, 0.8876, 0.5372], ["N", 0.3683, 0.8762, 0.9712], ["B", 0.9716, 0.0705, 0.614], ["N", 0.8609, 0.4277, 0.4484], ["B", 0.0075, 0.695, 0.6155], ["N", 0.2453, 0.2594, 0.4847], ["Al", 0.015, 0.9366, 0.4992], ["Al", 0.3618, 0.2376, 0.6063], ["B", 0.069, 0.9767, 0.7862], ["B", 0.6213, 0.396, 0.6576], ["Al", 0.4367, 0.2522, 0.703]]}, "structure_after_r2scan": {"lattice_angstrom": [[11.782, 0.0, 0.0], [0.0, 11.782, 0.0], [0.0, 0.0, 34.796]], "sites_fractional": [["Ga", 0.0039, 0.0402, 0.4198], ["In", 0.2943, 0.3105, 0.4239], ["Ga", 0.9693, 0.4857, 0.4206], ["In", 0.2748, 0.8073, 0.418], ["Ga", 0.5051, 0.9787, 0.4248], ["In", 0.7406, 0.2942, 0.4356], ["Ga", 0.4536, 0.4812, 0.4165], ["In", 0.664, 0.6781, 0.433], ["As", 0.1054, 0.3679, 0.383], ["As", 0.3813, 0.1249, 0.3855], ["As", 0.0987, 0.8851, 0.3826], ["As", 0.3674, 0.6391, 0.3761], ["As", 0.6038, 0.3729, 0.3808], ["As", 0.8641, 0.148, 0.3852], ["As", 0.6186, 0.8577, 0.3821], ["As", 0.859, 0.631, 0.3847], ["Ga", 0.9953, 0.2476, 0.339], ["In", 0.2506, 0.0042, 0.3396], ["Ga", 0.9865, 0.7426, 0.3399], ["In", 0.2393, 0.4942, 0.3387], ["Ga", 0.4964, 0.2424, 0.3395], ["In", 0.7497, 0.9979, 0.3412], ["Ga", 0.4989, 0.749, 0.337], ["In", 0.7447, 0.4957, 0.3394], ["As", 0.1151, 0.125, 0.2963], ["As", 0.385, 0.375, 0.2963], ["As", 0.1151, 0.625, 0.2963], ["As", 0.385, 0.875, 0.2963], ["As", 0.6151, 0.125, 0.2963], ["As", 0.885, 0.375, 0.2963], ["As", 0.6151, 0.625, 0.2963], ["As", 0.885, 0.875, 0.2963], ["Ga", 0.0, 0.0, 0.2539], ["In", 0.25, 0.25, 0.2539], ["Ga", 0.0, 0.5, 0.2539], ["In", 0.25, 0.75, 0.2539], ["Ga", 0.5, 0.0, 0.2539], ["In", 0.75, 0.25, 0.2539], ["Ga", 0.5, 0.5, 0.2539], ["In", 0.75, 0.75, 0.2539], ["As", 0.1151, 0.375, 0.2116], ["As", 0.385, 0.125, 0.2116], ["As", 0.1151, 0.875, 0.2116], ["As", 0.385, 0.625, 0.2116], ["As", 0.6151, 0.375, 0.2116], ["As", 0.885, 0.125, 0.2116], ["As", 0.6151, 0.875, 0.2116], ["As", 0.885, 0.625, 0.2116], ["Ga", 0.0, 0.25, 0.1693], ["In", 0.25, 0.0, 0.1693], ["Ga", 0.0, 0.75, 0.1693], ["In", 0.25, 0.5, 0.1693], ["Ga", 0.5, 0.25, 0.1693], ["In", 0.75, 0.0, 0.1693], ["Ga", 0.5, 0.75, 0.1693], ["In", 0.75, 0.5, 0.1693], ["As", 0.1151, 0.125, 0.127], ["As", 0.385, 0.375, 0.127], ["As", 0.1151, 0.625, 0.127], ["As", 0.385, 0.875, 0.127], ["As", 0.6151, 0.125, 0.127], ["As", 0.885, 0.375, 0.127], ["As", 0.6151, 0.625, 0.127], ["As", 0.885, 0.875, 0.127], ["Ga", 0.0074, 0.9949, 0.085], ["In", 0.2467, 0.2585, 0.082], ["Ga", 0.0055, 0.5006, 0.0808], ["In", 0.2567, 0.739, 0.0842], ["Ga", 0.5082, 0.9926, 0.0872], ["In", 0.7633, 0.2387, 0.0847], ["Ga", 0.5046, 0.4965, 0.0842], ["In", 0.7561, 0.7401, 0.0817], ["As", 0.1295, 0.3865, 0.0314], ["As", 0.4104, 0.1358, 0.0472], ["As", 0.1125, 0.8599, 0.0411], ["As", 0.3956, 0.6222, 0.039], ["As", 0.6231, 0.3643, 0.0442], ["As", 0.9121, 0.1267, 0.0419], ["As", 0.6117, 0.8694, 0.0428], ["As", 0.9021, 0.6292, 0.0368], ["Ga", 0.0123, 0.2587, 0.9889], ["In", 0.2912, 0.9745, 0.0235], ["Ga", 0.9687, 0.7828, 0.9787], ["In", 0.2629, 0.5311, 0.9859], ["Ga", 0.5627, 0.2036, 0.0022], ["In", 0.7675, 0.9895, 0.0087], ["Ga", 0.4886, 0.7658, 0.9943], ["In", 0.7884, 0.4596, 0.007], ["N", 0.9513, 0.6854, 0.6586], ["N", 0.273, 0.9633, 0.6448], ["N", 0.0745, 0.0628, 0.8871], ["B", 0.6413, 0.5924, 0.9538], ["Al", 0.153, 0.8651, 0.6254], ["N", 0.9944, 0.7574, 0.8167], ["B", 0.0593, 0.1766, 0.9078], ["B", 0.2932, 0.4327, 0.9006], ["B", 0.9803, 0.364, 0.7323], ["N", 0.3517, 0.1385, 0.7361], ["N", 0.7224, 0.48, 0.5054], ["N", 0.1095, 0.9161, 0.5408], ["N", 0.9107, 0.4979, 0.8925], ["Al", 0.7412, 0.5083, 0.7271], ["N", 0.6776, 0.1225, 0.9765], ["N", 0.5825, 0.4608, 0.5524], ["B", 0.1867, 0.4288, 0.7146], ["Al", 0.8102, 0.7167, 0.5092], ["N", 0.7034, 0.3771, 0.6965], ["N", 0.3405, 0.4432, 0.5182], ["N", 0.3269, 0.2131, 0.6617], ["N", 0.5693, 0.3474, 0.8788], ["N", 0.1358, 0.8993, 0.7641], ["B", 0.3178, 0.9766, 0.6072], ["Al", 0.5291, 0.489, 0.8657], ["Al", 0.2171, 0.5354, 0.8343], ["N", 0.7738, 0.2776, 0.5572], ["N", 0.3307, 0.9888, 0.7862], ["Al", 0.7956, 0.8919, 0.9244], ["N", 0.3665, 0.7175, 0.676], ["B", 0.4002, 0.6895, 0.7114], ["N", 0.9322, 0.5567, 0.802], ["B", 0.5939, 0.3273, 0.7096], ["N", 0.7639, 0.6008, 0.6351], ["Al", 0.165, 0.9172, 0.7108], ["B", 0.826, 0.4898, 0.4849], ["N", 0.0845, 0.4187, 0.7445], ["Al", 0.8103, 0.2896, 0.725], ["Al", 0.0547, 0.2061, 0.6734], ["Al", 0.7567, 0.1514, 0.5826], ["N", 0.1833, 0.6621, 0.8009], ["N", 0.636, 0.1461, 0.8858], ["N", 0.0462, 0.9753, 0.6065], ["Al", 0.622, 0.0355, 0.9282], ["B", 0.9391, 0.5883, 0.9142], ["N", 0.4277, 0.2366, 0.4971], ["B", 0.0767, 0.0084, 0.5676], ["B", 0.0254, 0.7227, 0.6911], ["Al", 0.5903, 0.7606, 0.525], ["N", 0.0094, 0.1801, 0.6255], ["N", 0.1024, 0.4211, 0.8376], ["B", 0.1129, 0.7157, 0.8326], ["N", 0.1259, 0.0805, 0.7013], ["N", 0.2559, 0.118, 0.857], ["N", 0.0385, 0.052, 0.4705], ["N", 0.6351, 0.2514, 0.4821], ["N", 0.6158, 0.6214, 0.8729], ["N", 0.6383, 0.4269, 0.6219], ["B", 0.0185, 0.5916, 0.4945], ["Al", 0.2451, 0.5826, 0.5221], ["N", 0.5139, 0.3617, 0.6799], ["N", 0.299, 0.0508, 0.5019], ["B", 0.7102, 0.6498, 0.8542], ["B", 0.1518, 0.0527, 0.8549], ["B", 0.9237, 0.239, 0.8547], ["B", 0.5512, 0.4106, 0.5903], ["Al", 0.8435, 0.0712, 0.8011], ["N", 0.1102, 0.1239, 0.5534], ["B", 0.3812, 0.3979, 0.8134], ["Al", 0.0724, 0.2634, 0.5837], ["Al", 0.9457, 0.5388, 0.5579], ["Al", 0.5999, 0.1448, 0.7722], ["Al", 0.2889, 0.6719, 0.8962], ["B", 0.2203, 0.9423, 0.7932], ["N", 0.7813, 0.648, 0.7047], ["N", 0.4205, 0.6712, 0.7488], ["N", 0.0115, 0.6834, 0.7301], ["B", 0.2561, 0.2947, 0.6808], ["B", 0.3392, 0.3286, 0.502], ["N", 0.6848, 0.7684, 0.4824], ["N", 0.4922, 0.4592, 0.814], ["Al", 0.5648, 0.7541, 0.9074], ["N", 0.8151, 0.0677, 0.92], ["N", 0.6456, 0.8852, 0.9129], ["N", 0.2919, 0.8772, 0.5832], ["Al", 0.1596, 0.3644, 0.7891], ["N", 0.9827, 0.0564, 0.7795], ["N", 0.7677, 0.2789, 0.9056], ["B", 0.1986, 0.6251, 0.6022], ["B", 0.6515, 0.2727, 0.8928], ["B", 0.3036, 0.2509, 0.8698], ["B", 0.6987, 0.5314, 0.5452], ["N", 0.2126, 0.3466, 0.5988], ["B", 0.269, 0.224, 0.7462], ["B", 0.1706, 0.6116, 0.4568], ["Al", 0.8613, 0.8374, 0.8355], ["Al", 0.0382, 0.7611, 0.5509], ["N", 0.2671, 0.6534, 0.4698], ["Al", 0.4973, 0.9645, 0.799], ["N", 0.367, 0.2911, 0.8338], ["Al", 0.7761, 0.7106, 0.5954], ["B", 0.3288, 0.166, 0.4946], ["B", 0.7666, 0.1477, 0.8881], ["N", 0.0233, 0.2636, 0.8791], ["N", 0.4746, 0.051, 0.9468], ["N", 0.5097, 0.8908, 0.6344], ["N", 0.9288, 0.6857, 0.5848], ["N", 0.7932, 0.486, 0.575], ["N", 0.1894, 0.2115, 0.7776], ["N", 0.1169, 0.7205, 0.6045], ["B", 0.4472, 0.1646, 0.935], ["B", 0.7412, 0.7293, 0.7281], ["N", 0.1467, 0.7168, 0.8712], ["Al", 0.9817, 0.5453, 0.7529], ["N", 0.2826, 0.0093, 0.9229], ["B", 0.3457, 0.0177, 0.7449], ["N", 0.9673, 0.6765, 0.935], ["Al", 0.2892, 0.5867, 0.7624], ["N", 0.0892, 0.612, 0.5277], ["Al", 0.0633, 0.1434, 0.7465], ["Al", 0.0789, 0.7505, 0.7706], ["N", 0.3297, 0.9451, 0.713], ["N", 0.5589, 0.2479, 0.7367], ["N", 0.7179, 0.5097, 0.951], ["Al", 0.4363, 0.9585, 0.4959], ["N", 0.29, 0.613, 0.5736], ["N", 0.8822, 0.3257, 0.828], ["N", 0.3679, 0.0772, 0.5884], ["N", 0.8023, 0.6916, 0.8369], ["B", 0.8163, 0.2796, 0.801], ["N", 0.343, 0.429, 0.9396], ["N", 0.6338, 0.5535, 0.7646], ["N", 0.8407, 0.8678, 0.9735], ["Al", 0.2241, 0.6403, 0.6757], ["N", 0.726, 0.854, 0.6161], ["N", 0.1401, 0.9729, 0.8237], ["N", 0.6128, 0.991, 0.7638], ["Al", 0.5574, 0.7091, 0.772], ["N", 0.0641, 0.573, 0.4553], ["B", 0.6169, 0.8619, 0.629], ["B", 0.4549, 0.783, 0.8463], ["N", 0.4182, 0.7616, 0.8819], ["Al", 0.4925, 0.5211, 0.5116], ["N", 0.8457, 0.0505, 0.6092], ["Al", 0.2531, 0.0002, 0.549], ["N", 0.7002, 0.6685, 0.5507], ["B", 0.8342, 0.6436, 0.6651], ["N", 0.0953, 0.8672, 0.9471], ["N", 0.1582, 0.3628, 0.6709], ["N", 0.8748, 0.3289, 0.9711], ["B", 0.8488, 0.3687, 0.568], ["B", 0.5636, 0.4957, 0.7871], ["N", 0.2326, 0.5438, 0.7158], ["Al", 0.509, 0.9866, 0.5827], ["B", 0.3137, 0.0883, 0.8933], ["B", 0.5362, 0.1832, 0.4818], ["N", 0.4439, 0.3551, 0.5947], ["N", 0.0704, 0.1627, 0.948], ["B", 0.6984, 0.909, 0.7731], ["Al", 0.3869, 0.8715, 0.6681], ["Al", 0.5084, 0.2117, 0.8569], ["Al", 0.2772, 0.0762, 0.6823], ["Al", 0.3788, 0.7633, 0.5598], ["N", 0.2249, 0.3309, 0.8895], ["N", 0.5253, 0.0641, 0.47], ["Al", 0.2305, 0.8032, 0.9615], ["B", 0.9089, 0.6612, 0.8175], ["B", 0.7358, 0.5018, 0.613], ["N", 0.6839, 0.7922, 0.7533], ["N", 0.4972, 0.1187, 0.8137], ["Al", 0.3352, 0.1457, 0.8082], ["N", 0.5049, 0.8083, 0.8127], ["N", 0.3197, 0.5266, 0.8756], ["N", 0.5129, 0.5714, 0.4571], ["B", 0.7462, 0.9772, 0.6045], ["N", 0.8999, 0.5759, 0.5033], ["N", 0.4524, 0.6739, 0.5222], ["N", 0.4737, 0.2583, 0.9599], ["B", 0.4126, 0.3492, 0.9504], ["N", 0.9092, 0.8716, 0.8847], ["N", 0.2529, 0.663, 0.9471], ["Al", 0.8213, 0.4123, 0.9262], ["N", 0.5629, 0.6767, 0.9549], ["Al", 0.3276, 0.4425, 0.5753], ["N", 0.1897, 0.5431, 0.6334], ["Al", 0.9241, 0.0241, 0.8851], ["N", 0.9702, 0.3804, 0.5687], ["Al", 0.1302, 0.0159, 0.9362], ["N", 0.6519, 0.0424, 0.588], ["N", 0.2781, 0.3237, 0.7213], ["B", 0.1168, 0.341, 0.8691], ["N", 0.3949, 0.1793, 0.897], ["B", 0.38, 0.9771, 0.9471], ["Al", 0.6712, 0.3419, 0.5229], ["N", 0.1263, 0.7929, 0.68], ["N", 0.7674, 0.2096, 0.775], ["N", 0.4148, 0.8526, 0.4543], ["N", 0.8575, 0.132, 0.8527], ["N", 0.9294, 0.8107, 0.5133], ["N", 0.8777, 0.4301, 0.7383], ["Al", 0.4223, 0.698, 0.4705], ["Al", 0.7953, 0.1975, 0.953], ["N", 0.2908, 0.4552, 0.7933], ["Al", 0.139, 0.1332, 0.5], ["N", 0.9658, 0.2477, 0.7178], ["B", 0.1842, 0.4208, 0.6328], ["Al", 0.0375, 0.785, 0.9036], ["Al", 0.9488, 0.462, 0.8418], ["N", 0.7853, 0.9288, 0.8017], ["N", 0.4919, 0.8844, 0.5414], ["N", 0.3659, 0.8776, 0.9743], ["B", 0.9651, 0.0662, 0.6165], ["N", 0.8561, 0.4233, 0.4517], ["B", 0.9976, 0.6925, 0.6186], ["N", 0.2383, 0.2546, 0.4876], ["Al", 0.0073, 0.9309, 0.501], ["Al", 0.3513, 0.2363, 0.6089], ["B", 0.0632, 0.9763, 0.7907], ["B", 0.6121, 0.3946, 0.6604], ["Al", 0.4282, 0.2549, 0.7058]]}, "definitions": "The barrier for holes is the channel's valence edge less the insulator's, and that for electrons is the insulator's conduction edge less the channel's. By our own rule, the glass's valence edge passes over one filled level for every 20 anions, which in oxides usually puts it 0.2 to 0.7 eV under the highest, and with nitrogen can put it further. Its conduction edge passes over up to as many empty levels that are spread over fewer than ten atoms.", "notes_on_the_results": {"why_null": "Most of this design's stacks have no gap, so charge can cross their interfaces and pin the line-up. The mean barriers are left null, as are those of each stack with no gap."}, "run_times": ["r²SCAN and HSE06 on the channel's crystal in our DFT code (8 atoms): 279 s on 16 vCPUs (AMD EPYC).", "melt, quench and vibrations of the glass with PET-MAD, 6 runs (148 atoms): 2,502 to 3,909 s each on 4 vCPUs (AMD EPYC, Intel Xeon).", "r²SCAN relaxation of the glass in our DFT code, 6 runs (148 atoms): 142 to 265 s each on 16 vCPUs (AMD EPYC, Intel Xeon).", "levels of the glass in our DFT code, once with HSE06 and twice with dielectric-dependent PBE0, 6 runs (148 atoms): 156 to 377 s each on 16 vCPUs (AMD EPYC, Intel Xeon).", "melt and quench of the insulator on the channel with PET-MAD, 10 runs (308 atoms): 1,417 to 2,510 s each on 16 vCPUs (AMD EPYC).", "r²SCAN relaxation of the stack in our DFT code, 10 runs (308 atoms): 220 to 495 s each on 16 vCPUs (AMD EPYC, Intel Xeon)."]}